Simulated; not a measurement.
{"formula": "Mg4IrPd3", "space_group": "P4/mmm", "property": "electric field gradients and quadrupole couplings", "method": {"name": "r²SCAN", "program": "dft", "known_error": "In our tests on 74 crystals, 83 quadrupole couplings of various elements lay typically 10% from the measured ones, and within 25% four times in five, though small ones can be far off."}, "notes": ["Spin–orbit coupling is left out, which can move the gradients at and beside Ir. In our tests it moved some heavy elements' by next to nothing, and Bi's in Bi₂Se₃ by over half."], "caution": "Some of these results are doubtful; see the notes after them.", "values": {"sites": null}, "structure": {"cell": {"a": 4.432, "c": 6.246}, "sites": [["Mg", "4i", 0, 0.5, 0.2449], ["Ir", "1a", 0, 0, 0], ["Pd", "1b", 0, 0, 0.5], ["Pd", "1c", 0.5, 0.5, 0], ["Pd", "1d", 0.5, 0.5, 0.5]], "relaxed_in": "r²SCAN", "starting_structure": "a guess, made by putting other elements into another crystal's structure, and relaxing or resizing it with learned potentials"}, "ground_state": {"method": "r²SCAN", "program": "dft", "energy_above_hull_meV_per_atom": 0, "magnetic_order": "none"}, "notes_on_the_results": {"notes": ["The gradients are for atoms at rest. Vzz is the tensor's principal value of largest size, in 10²¹ V/m², and η its asymmetry. C_Q is the size of eQVzz/h, for ¹⁹¹Ir, which has spin 3/2 and Q = +816 mb (Stone, IAEA, INDC(NDS)-0833, 2021). A site's number counts its element's sites in the structure's order. None is given as a value, since a gradient at Ir didn't settle.", "The gradient at Ir didn't settle, since its Vzz of about −1.11 changes by 0.58 on a coarser mesh of k-points.", "Vzz at other sites: Mg −0.64, Pd1 −4.24, Pd2 +3.38, Pd3 +0.19.", "At another element's site that isn't called unsure, a coarser mesh of k-points may change the gradient by up to a quarter, or by 0.04 × 10²¹ V/m² where it is small.", "The remaining notes are on the crystal's structure and ground state.", "Learned potentials relaxed some other structures of this formula and put them higher, and DFT didn't calculate them, so one may still be lower."]}, "run_times": {"this_property": ["r²SCAN single point with electric field gradients (8 atoms, 3,042 k-points, 800 eV cutoff): 31 s on 16 vCPUs (AMD EPYC).", "r²SCAN single point with electric field gradients (8 atoms, 1,400 k-points, 800 eV cutoff): 63 s on 4 vCPUs (AMD EPYC).", "Together these used 12 vCPU-minutes."]}}